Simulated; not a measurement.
{"formula": "Co2MnAl", "space_group": "P4/mmm", "property": "plasma frequency and Fermi velocity", "method": {"name": "r²SCAN", "program": "The DFT code and BoltzTraP2 26.3.1", "known_error": "In our tests on 28 metals, its plasma frequencies missed the measured ones by 13% in the median and were mostly too high, most of all in the magnets Fe and FeSn, at 1.7 and 2.6 times the measured."}, "notes": ["BoltzTraP2 interpolated the bands from 972 irreducible k-points. The sums over the Fermi surface are at 300 K, without spin–orbit coupling. The plasma frequency is Drude's, unscreened. All electrons are taken to have one mean free path λ, which isn't calculated. Correlations that make electrons heavier are left out.", "These are the figures of the magnetic order that is given, and can change much with that order.", "The remaining notes are on the crystal's structure and ground state.", "r²SCAN puts the magnetic metals Cr, Fe and Co too low in energy beside many of their compounds, so one that has been made can seem unstable, most of all where that element is among its competing phases.", "r²SCAN can give a metal moments that are too large, or that the real one lacks, and can choose the wrong order."], "caution": "The crystal's structure or ground state is in some doubt; see the notes after the results.", "values": {"plasma_frequency_eV": 3.35, "rms_fermi_velocity_1e5_m_per_s": 3.37, "resistivity_times_mean_free_path_1e-16_ohm_m2": 15.9, "lowest_plasma_frequency_eV": 3.22, "highest_plasma_frequency_eV": 3.41, "resistivity_times_mean_free_path_along_best_axis_1e-16_ohm_m2": 15.9, "resistivity_times_mean_free_path_along_worst_axis_1e-16_ohm_m2": 16.0, "spin_polarisation_of_current_percent": 80}, "structure": {"cell": {"a": 3.991, "c": 2.851}, "sites": [["Co", "2e", 0, 0.5, 0.5], ["Mn", "1a", 0, 0, 0], ["Al", "1c", 0.5, 0.5, 0]], "relaxed_in": "r²SCAN", "starting_structure": "a calculated one from the Open Quantum Materials Database"}, "ground_state": {"method": "r²SCAN", "program": "dft", "energy_above_hull_meV_per_atom": 28, "magnetic_order": "ferromagnetic"}, "notes_on_the_results": {"notes": ["The plasma frequency is 3.41 eV in the ab plane and 3.22 along c, with a root mean square of 3.35.", "The resistivity times λ is 15.9 × 10⁻¹⁶ Ω m² in the ab plane and 16.0 along c, with a harmonic mean of 15.9.", "The mean plasma frequency is 3.17 eV for the majority spin and 1.06 eV for the minority spin, which add in squares. In these sums the two spins have 0.35 and 0.08 states per eV and atom, with root-mean-square velocities of 3.56 and 2.43 × 10⁵ m/s. With one relaxation time, the current's spin polarisation is 80%, in favour of the majority spin.", "The remaining notes are on the crystal's structure and ground state.", "Another structure of this formula, one from the Materials Project in space group Fm-3m, lies 20 meV per atom below the crystal."]}, "run_times": {"this_property": ["r²SCAN single point with band energies, 5 runs (4 atoms, 4,608 k-points, spin-polarised): from 11 s (bands at 320 k-points) to 14 s (bands at 972 k-points) on 16 vCPUs (AMD EPYC), summing to 63 s.", "BoltzTraP2, band interpolation and Boltzmann transport, 3 runs (4 atoms, 9 bands): from 13 s (164 irreducible k-points) to 16 s (972 irreducible k-points) on 4 vCPUs (AMD EPYC), summing to 45 s.", "Together these used 20 vCPU-minutes."]}}